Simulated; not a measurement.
{"formula": "RhZn2Al", "space_group": "I4/mmm", "property": "optical response and colour of a metal", "method": {"name": "r²SCAN", "program": "dft", "known_error": "In our tests on 21 metals, its reflectance near 633 nm missed the measured one by 4 percentage points in the median, but by 19 to 28 in copper, TiN and AuAl₂, and in an earlier test by 38 in VN."}, "notes": ["The spectrum is that of independent particles, without local fields or spin–orbit coupling. The free electrons' damping isn't calculated, but taken as 0.1 eV. The transitions between bands are smeared by 0.1 eV, and their lifetimes, which would smooth peaks and dips, are left out.", "A reflectance is a flat surface's at normal incidence, and the colour is that of its mirror reflection in daylight. They and ε are means over polarisations. The film is free-standing and has that mean ε, and the sunlight is AM1.5G. The sphere is far smaller than the wavelength, and a value for a range is a mean over photon energy.", "The lowest plasmon is taken as the first energy at which ε₁ rises through zero with an ε₂ under 2, or under 5 if that zero is sharp. The strongest peak of energy loss can lie far higher. Over 8 eV ε₁ often grazes zero, so the plasmon can be many eV wide, and another zero could have counted. Its energy hasn't been tested against measurement."], "structure": {"cell": {"a": 3.64, "c": 8.186}, "sites": [["Rh", "2a", 0, 0, 0], ["Zn", "4d", 0, 0.5, 0.25], ["Al", "2b", 0, 0, 0.5]], "relaxed_in": "r²SCAN", "starting_structure": "a calculated one from the Alexandria database"}, "values": {"unscreened_plasma_energy_of_free_electrons_eV": 5.97, "least_unscreened_plasma_energy_over_polarisations_eV": 4.45, "polarisation_of_plasmon_and_onset": "across c", "lowest_plasmon_eV": 15.94, "interband_onset_eV": null, "reflectance_percent": {"450 nm": 44, "550 nm": 43, "633 nm": 45, "650 nm": 46}, "permittivity_at_633_nm": {"ε1": 3.4, "ε2": 13}, "interband_ε2": {"0.5 eV": 7.0, "0.75 eV": 6.1, "1 eV": 9.1, "1.25 eV": 17, "1.5 eV": 14, "2 eV": 13, "3 eV": 15, "5 eV": 9.5}, "colour_CIELAB": {"L*": 72, "a*": 2, "b*": 0, "C*": 2}, "sunlight_absorbed_by_an_opaque_piece_percent": 46, "daylight_through_a_10_nm_film_percent": 32, "width_of_hyperbolic_range_eV": 0.0, "absorption_of_a_small_sphere_in_water_um2_per_um3": {"400 to 700 nm": 14, "700 to 1350 nm": 7.4}, "mean_interband_ε2_from_800_to_2500_nm": 11}, "ground_state": {"method": "r²SCAN", "program": "dft", "energy_above_hull_meV_per_atom": 52, "magnetic_order": "none"}, "notes_on_the_results": {"notes": ["The free electrons' plasma energy is 5.97 eV (6.6 across c and 4.4 along c). The plasmon is given for light polarised across c, where the crystal conducts best. That polarisation's ε₁ first rises through zero at 1.94 eV, but with an ε₂ of 13 that is too damped to count as a plasmon. The lowest zero that is sharp, or has little loss, is the plasmon at 15.94 eV.", "Up to 8 eV, the mean ε₂ of the transitions between bands has local peaks of 16 at 1.3 eV, 15 at 3.1 eV and 16 at 4.1 eV. For light polarised across c, the ε₂ of the transitions between bands is already over 1 at 0.3 eV, the lowest energy that is looked at, so no onset is given. A clear window, in which it stays under 1 just above the plasmon, is looked for only where the plasmon lies under 5 eV.", "At 633 nm, depending on the polarisation, it reflects 46% across c and 43% along c, a contrast of 4 points by the unrounded values.", "The absorption of a small sphere of it in water has no strong, clear peak between 0.5 and 5 eV, but rises to 57 μm² per μm³ by 5 eV. The sphere's plasmon needs ε₁ near −3.5 and a small ε₂.", "From 3.93 eV to 5.31 eV, ε₁ is negative for one polarisation and positive for another, and that is the widest of several such stretches. But to count as hyperbolic it has to be larger in size than ε₂ in both, and no such range is 0.05 eV wide. Within that stretch it comes nearest at 4.23 eV, where ε is −3.0 + 15i across c and 3.2 + 16i along c."]}, "run_times": {"this_property": ["r²SCAN single point with independent-particle optics (4 atoms, 1,152 k-points, 288-point k-mesh for the optics, 46 bands, k·p interpolation between the k-points): 25 s on 4 vCPUs (AMD EPYC)."]}}